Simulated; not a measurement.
{"formula": "CdOH", "space_group": "C2/m", "property": "spin–orbit splittings at the band edges", "method": {"name": "r²SCAN with spin–orbit coupling", "program": "dft", "known_error": "In our tests on 11 semiconductors with no atom heavier than tellurium, r²SCAN's split-off energies were typically 5% under the measured ones (in Carrier and Wei, arXiv:cond-mat/0403409), while its gaps are usually too narrow, and its spin splittings have had only one test against measurement (Sakano et al., arXiv:1205.3005)."}, "notes": ["The bands, and so the gap, were made self-consistent with spin–orbit coupling, with no atom moved.", "The crystal has an inversion, which with time reversal keeps every level twofold, so no band's spins are split.", "Coordinates of k are in the reciprocal axes of the conventional cell.", "The remaining notes are on the crystal's structure and ground state.", "The gap of an oxide of Zn, Cd, In or tetravalent Sn in r²SCAN+rVV10 is often half the real one."], "structure": {"cell": {"a": 11.684, "b": 3.547, "c": 4.276, "beta": 115.49}, "sites": [["Cd", "4i", 0.1027, 0, 0.2986], ["O", "4i", 0.3071, 0, 0.3416], ["H", "4i", 0.3209, 0, 0.1347]], "relaxed_in": "r²SCAN+rVV10", "starting_structure": "a calculated one from the Alexandria database"}, "values": {"r²SCAN_gap_without_the_coupling_eV": 0.73, "r²SCAN_gap_with_the_coupling_eV": 0.73, "valence_top_at": "near k = (0, 0.46, 0.5)", "conduction_bottom_at": "zone-boundary point k = (1, 0, −0.5)", "valence_spin_splitting_meV": 0, "valence_spin_splitting_coefficient_α_eV_Å": 0, "conduction_spin_splitting_meV": 0, "conduction_spin_splitting_coefficient_α_eV_Å": 0}, "ground_state": {"method": "r²SCAN+rVV10", "program": "dft", "energy_above_hull_meV_per_atom": 72, "magnetic_order": "none"}, "notes_on_the_results": {"notes": ["Without the coupling, neither edge is a threefold level that lies clear of the other bands, so no split-off energy is given."]}, "run_times": {"this_property": ["r²SCAN single point, 2 runs (6 atoms): 7 s (120 k-points) and 10 s (540 k-points) on 4 vCPUs (Intel Xeon).", "r²SCAN single point with band energies (6 atoms, 288 k-points, bands at 467 k-points): 10 s on 16 vCPUs (Intel Xeon).", "r²SCAN single point with band energies, 2 runs (6 atoms, 288 k-points): 6 s (bands at 44 k-points) and 11 s (bands at 47 k-points) on 4 vCPUs (Intel Xeon).", "r²SCAN+SOC single point with band energies (6 atoms, 200 k-points, with a search for the band edges over many further k-points): 11 s on 16 vCPUs (Intel Xeon).", "Together these used 7.9 vCPU-minutes."]}}